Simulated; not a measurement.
{"formula": "La8NSe4S3", "space_group": "R-3m", "property": "plasma frequency and Fermi velocity", "method": {"name": "r²SCAN+rVV10", "program": "The DFT code and BoltzTraP2 26.3.1", "known_error": "In our tests on 28 metals, its plasma frequencies missed the measured ones by 13% in the median and were mostly too high, most of all in the magnets Fe and FeSn, at 1.7 and 2.6 times the measured."}, "notes": ["BoltzTraP2 interpolated the bands from 1024 irreducible k-points. The sums over the Fermi surface are at 300 K, without spin–orbit coupling. The plasma frequency is Drude's, unscreened. All electrons are taken to have one mean free path λ, which isn't calculated. Correlations that make electrons heavier are left out."], "structure": {"cell": {"a": 8.313, "c": 20.709}, "sites": [["La", "6c", 0, 0, 0.2553], ["La", "18h", 0.1546, 0.8454, 0.0729], ["N", "3a", 0, 0, 0], ["Se", "3b", 0, 0, 0.5], ["Se", "9d", 0.5, 0, 0.5], ["S", "9e", 0.5, 0, 0]], "relaxed_in": "r²SCAN+rVV10", "starting_structure": "a calculated one from the Alexandria database"}, "values": {"plasma_frequency_eV": 2.44, "rms_fermi_velocity_1e5_m_per_s": 3.6, "resistivity_times_mean_free_path_1e-16_ohm_m2": 32.8, "lowest_plasma_frequency_eV": 2.27, "highest_plasma_frequency_eV": 2.52, "resistivity_times_mean_free_path_along_best_axis_1e-16_ohm_m2": 31.6, "resistivity_times_mean_free_path_along_worst_axis_1e-16_ohm_m2": 35.3}, "ground_state": {"method": "r²SCAN+rVV10", "program": "dft", "energy_above_hull_meV_per_atom": 22, "magnetic_order": "none"}, "notes_on_the_results": {"notes": ["The plasma frequency is 2.52 eV in the ab plane and 2.27 along c, with a root mean square of 2.44. On their own k-mesh, these sums have 0.45 states per eV and atom at the Fermi level.", "The resistivity times λ is 31.6 × 10⁻¹⁶ Ω m² in the ab plane and 35.3 along c, with a harmonic mean of 32.8."]}, "run_times": {"this_property": ["r²SCAN+rVV10 single point with band energies, 9 runs (16 atoms, 5×5×5 k-mesh): from 16 s (bands at 32 k-points) to 2.1 min (bands at 1,024 k-points) on 16 vCPUs (AMD EPYC), summing to 7.4 min.", "BoltzTraP2, band interpolation and Boltzmann transport, 5 runs (16 atoms, 6 bands): from 3 s (32 irreducible k-points) to 9 s (1,024 irreducible k-points) on 4 vCPUs (AMD EPYC), summing to 22 s.", "Together these used 2.0 vCPU-hours."]}}